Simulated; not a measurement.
{"formula": "Cr3Co", "space_group": "Pm-3n", "property": "surface energy and work function", "of": {"face": "(1 1 1)", "terminations": ["Co, with 3 Cr at 0.65 Å beneath it as cut", "3 Cr, with Co at 0.65 Å beneath it as cut"]}, "method": {"name": "r²SCAN on a slab", "program": "dft", "known_error": "In our r²SCAN tests on four faces of Fe and Ni, work functions were 0.25 to 1.0 eV too low, and Fe's mean surface energy matched measurement; other magnets' are untested."}, "notes": ["The slab was started in the crystal's magnetic order, and no other was tried at the face.", "The surface stress is rough: in our test on one face of a metal, it went from 0.8 to 1.9 N/m with the mesh and the thickness.", "The moments are sizes, for each element's outermost atoms, however deep those lie. Each is within a sphere whose radius is about 0.4 of its atom's shortest bond, so a change in that bond at the face changes the value by that alone.", "The cut breaks 42.0 Cr–Cr (2.27 to 2.82 Å) and 33.6 Cr–Co (2.53 to 2.56 Å) bonds per nm², for the two new faces together.", "The slab's two sides differ, so its energy and stress are their means, and any pair of numbers is in the order of the terminations.", "The slab is bare and stoichiometric. A learned potential (PET-OMat) chose its cut and starting positions, from which r²SCAN relaxed it, with its middle held. A reconstruction may have been missed, and no other thickness was tried.", "The remaining notes are on the crystal's structure and ground state.", "r²SCAN puts the magnetic metals Cr, Fe and Co too low in energy beside many of their compounds, so one that has been made can seem unstable, most of all where that element is among its competing phases.", "r²SCAN can give a metal moments that are too large, or that the real one lacks, and can choose the wrong order."], "caution": "The crystal's structure or ground state is in some doubt; see the notes after the results.", "values": {"mean_surface_energy_J_per_m2": 2.53, "work_function_eV": [4.16, 3.94], "mean_tensile_surface_stress_averaged_over_directions_N_per_m": -0.5, "outer_atoms_move_out_from_slab_middle_A": [{"Co": -0.09}, {"Cr": 0.11}], "moment_within_spheres_of_topmost_atoms_μB": [{"Co": 1.8, "Cr": 3.16}, {"Co": 1.11, "Cr": 3.21}], "their_moment_within_spheres_in_the_crystal_μB": [{"Co": 0.99, "Cr": 1.73}, {"Co": 1.01, "Cr": 1.76}]}, "structure": {"cell": {"a": 4.545}, "sites": [["Cr", "6c", 0.25, 0, 0.5], ["Co", "2a", 0, 0, 0]], "relaxed_in": "r²SCAN", "starting_structure": "a calculated one from the Alexandria database", "slab": {"atoms": 32, "thickness_A": 10.5, "surface_cell": {"a": 6.41, "b": 6.41, "gamma": 60.4}}}, "ground_state": {"method": "r²SCAN", "program": "dft", "energy_above_hull_meV_per_atom": 252, "magnetic_order": "ferrimagnetic", "kind_of_order_is_decided_in_this_method": false}, "notes_on_the_results": {"notes": ["Another cut of this face gives 2.55 J/m², as the mean of its two sides.", "Another cut of this face gives 2.59 J/m².", "The remaining notes are on the crystal's structure and ground state.", "The magnetic order is undecided, since the lowest states are too close to rank with confidence.", "In its magnetic order, a distortion strains the crystal by up to 0.6% and shifts atoms by up to 0.02 Å, which is averaged out in the structure that is given."]}, "run_times": {"this_property": ["The learned potential PET-OMat, first guess at the structure, which DFT may not use (16 atoms): 9 s on 4 vCPUs (AMD EPYC).", "The learned potential PET-OMat, screening and relaxations of candidate slabs, 4 runs (at most 96 atoms): from 50 s (1 face) to 4.5 min (5 faces) on 16 vCPUs (AMD EPYC), summing to 10 min.", "r²SCAN relaxation in a fixed cell, with its SCF unconverged, 2 runs (spin-polarised, cell with vacuum): 54 min (48 atoms, 36 k-points) and 93 min (64 atoms, 24 k-points) on 16 vCPUs (AMD EPYC).", "r²SCAN relaxation in a fixed cell, 2 runs (spin-polarised, cell with vacuum): 3.0 h (48 atoms, 36 k-points, 7 steps) and 3.5 h (64 atoms, 24 k-points, 6 steps) on 32 vCPUs (AMD EPYC).", "r²SCAN relaxation in a fixed cell, 5 runs (spin-polarised, cell with vacuum): from 35 min (32 atoms, 36 k-points, 7 steps) to 4.1 h (64 atoms, 24 k-points, 8 steps) on 16 vCPUs, summing to 12 h.", "r²SCAN single point, 5 runs (spin-polarised, cell with vacuum): from 32 min to 68 min (both of those: 64 atoms, 54 k-points) on 32 vCPUs, summing to 4.3 h.", "r²SCAN single point, 6 runs (spin-polarised): from 8.6 min (16 atoms, 1,053 k-points) to 3.6 h (64 atoms, 45 k-points, cell with vacuum) on 16 vCPUs (AMD EPYC), summing to 7.2 h.", "r²SCAN relaxation in a fixed cell, unfinished (96 atoms, 18 k-points, spin-polarised, cell with vacuum): 5.1 h on 16 vCPUs (AMD EPYC).", "r²SCAN single point, with its SCF unconverged, 2 runs (spin-polarised, cell with vacuum): 60 min (32 atoms, 81 k-points) and 97 min (64 atoms, 45 k-points) on 16 vCPUs (AMD EPYC).", "r²SCAN single point, out of memory (64 atoms, 45 k-points, spin-polarised, cell with vacuum): 9 s on 32 vCPUs (Intel Xeon).", "Together these used 816 vCPU-hours.", "These runs were for 8 cuts of its faces together."]}}